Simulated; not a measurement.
{"formula": "BiNi9TeS8", "space_group": "P4/mmm", "property": "altermagnetism and spin splitting", "method": {"name": "r²SCAN", "program": "dft", "known_error": "Its classing of a given order agreed with a second analysis for all 137 antiferromagnets in our tests, so it is as sure as the calculated order and structure."}, "notes": ["The values leave out spin–orbit coupling."], "caution": "The crystal's structure or ground state is in some doubt; see the notes after the results.", "structure": {"cell": {"a": 7.277, "c": 5.411}, "sites": [["Bi", "1a", 0, 0, 0], ["Ni", "1b", 0, 0, 0.5], ["Ni", "8t", 0.1779, 0.5, 0.2506], ["Te", "1d", 0.5, 0.5, 0.5], ["S", "4j", 0.2711, 0.2711, 0], ["S", "4m", 0.3136, 0, 0.5]], "relaxed_in": "r²SCAN", "starting_structure": "a calculated one from the Materials Project"}, "values": {"is_altermagnet": false, "largest_spin_moment_within_a_sphere_μB": 0.43}, "ground_state": {"method": "r²SCAN", "program": "dft", "energy_above_hull_meV_per_atom": 42, "magnetic_order": "antiferromagnetic", "kind_of_order_is_decided_in_this_method": false}, "notes_on_the_results": {"notes": ["In the calculated order, spins are parallel out to 2.59 Å, and opposed in all of the Ni2–Ni2 pairs at 2.71 Å and in none at 3.32 Å. An element's sites are numbered as they come in the structure. The real crystal's pattern can be another.", "It isn't an altermagnet, since an inversion takes one spin's atoms to the other's, which makes the two spins' bands the same at every k-point. None of the orders that were searched is one.", "The remaining notes are on the crystal's structure and ground state.", "The magnetic order is undecided, since the lowest states are too close to rank with confidence. DFT often gives a metal weak moments that the real one lacks, so this one's may not be real."]}}